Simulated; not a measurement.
{"material": "amorphous Sc₂O₃ on GaAs", "family": "amorphous insulators on silicon, germanium and other cubic channels", "design": {"channel": "GaAs", "host": "Sc", "guest": "Sc", "share": 0.3, "nitrogen": 0}, "what": "one periodic stack of amorphous Sc₂O₃ and GaAs(001), with two interfaces", "formula": "Ga48Sc54As40O93", "method": "A stack is periodic, with two abrupt interfaces on GaAs(001), and has no native oxide, interlayer, hydrogen or fixed charge. Both of the channel's faces end in Ga. The insulator has just enough extra anions to take the electrons of the faces' cut bonds. The insulator was melted and quenched between the faces by the learned potential PET-MAD, with every mass set to 25 u, under restraints that keep the channel whole, its back bonds free of anions, the anions apart and the film unpolarised. Then r²SCAN relaxed it for up to about eight steps at one k-point, with the channel's inner planes held, and lined up the two sides by the potentials at their atoms. The insulator's edges are medians over 6 cells of the glass alone, which PET-MAD quenched and r²SCAN relaxed. They are from PBE0 with 1/ε∞ of exact exchange, in one snapshot of PET-MAD's zero-point and 300 K vibrations. The channel's edges are HSE06's at r²SCAN's lattice, with the valence edge raised as spin–orbit coupling raises r²SCAN's. The code is our DFT code, but for the channel's lattice and spin–orbit shift and the glass's ε∞, which are VASP's.", "check_against_measurements": {"summary": "This method failed its check, against internal photoemission from one group on 12 channels and photoemission from seven groups on silicon. Between channels, a change in the insulator's conduction edge over the channel's valence edge was 0.68 eV off (root mean square), where 0.5 was allowed and predicting no change gives 0.70. A change of insulator was 0.69 eV off for electrons, against 0.64, and 0.87 for holes, against 0.92. Without silica, both were about twice as far off as predicting no change. Against internal photoemission, the conduction edges of insulators other than silica lay 0.5 eV too low on silicon, on average, and 0.5 eV too high on germanium. Barriers for holes were 0.7 eV too high on average, and Al₂O₃'s and HfO₂'s on silicon 0.9 to 2.3 eV too high. Nine of the alloy channels weren't compared, SiGe among them. The channel's gap, which the barrier for electrons subtracts, is unchecked, as are the density, the permittivity and the bonds.", "properties": {}}, "caveats": ["The potential feels no long-range field, and it sets where the ions near the interface end up, and so the interface's dipole. Melting eight pairs again in r²SCAN moved their mean barriers by up to 0.7 eV, and the standard errors leave that out.", "A stack has a gap if r²SCAN gives it over 0.3 eV at its one k-point. The others are averaged in, and the mean is unsound if they are the majority.", "By our own rule, a cell is partly crystallised if its cations' strongest Bragg peak is over half a perfect crystal's. Glassy ones have 0.15 to 0.4 of it, and some lie between.", "The hybrid's gaps of these glasses can miss those of real films by about 2 eV either way. Silica's is 9.9 eV against a measured 8.9 (Afanas'ev and Stesmans, 2000)."], "this_stack": {"electron_barrier_ev": 1.596, "hole_barrier_ev": 2.95, "r2scan_gap_at_one_k_point_ev": 1.858}, "mean_of_all_stacks": {"electron_barrier_ev": 1.903, "hole_barrier_ev": 2.642, "percent_with_a_gap": 100.0}, "partly_crystallised": false, "strongest_bragg_peak_of_the_cations": 0.479, "mean_atom_of_the_channel_faces": {"bonds_to_insulator_anions": 2.0, "bonds_to_insulator_cations": 0.188, "bonds_along_the_face": 0.0, "share_with_under_four_bonds": 0.0}, "largest_force_left_ev_angstrom": 0.05, "quench_ps": 13.8, "structure_from_learned_potential": {"lattice_angstrom": [[11.336, 0.0, 0.0], [0.0, 11.336, 0.0], [0.0, 0.0, 30.802]], "sites_fractional": [["Ga", 0.9874, 0.9933, 0.4625], ["Ga", 0.2854, 0.2728, 0.4647], ["Ga", 0.0144, 0.5221, 0.4652], ["Ga", 0.2317, 0.7329, 0.4595], ["Ga", 0.5177, 0.0164, 0.4628], ["Ga", 0.7353, 0.2313, 0.4594], ["Ga", 0.4956, 0.4895, 0.4602], ["Ga", 0.7713, 0.7729, 0.4565], ["As", 0.1299, 0.377, 0.4206], ["As", 0.3799, 0.1281, 0.4151], ["As", 0.1269, 0.8798, 0.4152], ["As", 0.3781, 0.6266, 0.4159], ["As", 0.6314, 0.3776, 0.4147], ["As", 0.8788, 0.1271, 0.4147], ["As", 0.624, 0.879, 0.4147], ["As", 0.8826, 0.6288, 0.4146], ["Ga", 0.0058, 0.2549, 0.3705], ["Ga", 0.2536, 0.0035, 0.3685], ["Ga", 0.0026, 0.753, 0.3677], ["Ga", 0.2498, 0.499, 0.3702], ["Ga", 0.5034, 0.253, 0.3682], ["Ga", 0.7513, 0.0019, 0.3685], ["Ga", 0.5012, 0.752, 0.3688], ["Ga", 0.7554, 0.5041, 0.3687], ["As", 0.125, 0.125, 0.322], ["As", 0.375, 0.375, 0.322], ["As", 0.125, 0.625, 0.322], ["As", 0.375, 0.875, 0.322], ["As", 0.625, 0.125, 0.322], ["As", 0.875, 0.375, 0.322], ["As", 0.625, 0.625, 0.322], ["As", 0.875, 0.875, 0.322], ["Ga", 0.0, 0.0, 0.276], ["Ga", 0.25, 0.25, 0.276], ["Ga", 0.0, 0.5, 0.276], ["Ga", 0.25, 0.75, 0.276], ["Ga", 0.5, 0.0, 0.276], ["Ga", 0.75, 0.25, 0.276], ["Ga", 0.5, 0.5, 0.276], ["Ga", 0.75, 0.75, 0.276], ["As", 0.125, 0.375, 0.23], ["As", 0.375, 0.125, 0.23], ["As", 0.125, 0.875, 0.23], ["As", 0.375, 0.625, 0.23], ["As", 0.625, 0.375, 0.23], ["As", 0.875, 0.125, 0.23], ["As", 0.625, 0.875, 0.23], ["As", 0.875, 0.625, 0.23], ["Ga", 0.0, 0.25, 0.184], ["Ga", 0.25, 0.0, 0.184], ["Ga", 0.0, 0.75, 0.184], ["Ga", 0.25, 0.5, 0.184], ["Ga", 0.5, 0.25, 0.184], ["Ga", 0.75, 0.0, 0.184], ["Ga", 0.5, 0.75, 0.184], ["Ga", 0.75, 0.5, 0.184], ["As", 0.125, 0.125, 0.138], ["As", 0.375, 0.375, 0.138], ["As", 0.125, 0.625, 0.138], ["As", 0.375, 0.875, 0.138], ["As", 0.625, 0.125, 0.138], ["As", 0.875, 0.375, 0.138], ["As", 0.625, 0.625, 0.138], ["As", 0.875, 0.875, 0.138], ["Ga", 0.0046, 0.9946, 0.0878], ["Ga", 0.2522, 0.2451, 0.0924], ["Ga", 0.998, 0.5021, 0.0902], ["Ga", 0.2453, 0.7542, 0.089], ["Ga", 0.4968, 0.0029, 0.0904], ["Ga", 0.7491, 0.25, 0.0904], ["Ga", 0.505, 0.4984, 0.0924], ["Ga", 0.7537, 0.7478, 0.0904], ["As", 0.1243, 0.3679, 0.0484], ["As", 0.372, 0.1259, 0.0411], ["As", 0.1279, 0.8733, 0.0337], ["As", 0.3773, 0.624, 0.0489], ["As", 0.6326, 0.3825, 0.0428], ["As", 0.8719, 0.1211, 0.0432], ["As", 0.621, 0.872, 0.0453], ["As", 0.8838, 0.6335, 0.0397], ["Ga", 0.0211, 0.2294, 0.0016], ["Ga", 0.2451, 0.0172, 0.9862], ["Ga", 0.9789, 0.769, 0.9824], ["Ga", 0.2539, 0.4938, 0.0068], ["Ga", 0.4741, 0.2863, 0.0025], ["Ga", 0.755, 0.981, 0.9994], ["Ga", 0.5142, 0.7263, 0.0018], ["Ga", 0.7452, 0.5255, 0.9945], ["Sc", 0.4874, 0.6399, 0.6433], ["O", 0.3589, 0.3933, 0.9771], ["O", 0.9271, 0.4792, 0.7356], ["Sc", 0.8532, 0.0119, 0.7157], ["O", 0.2684, 0.7975, 0.5134], ["Sc", 0.8923, 0.3914, 0.9059], ["O", 0.6288, 0.1205, 0.484], ["O", 0.558, 0.5012, 0.6026], ["O", 0.0633, 0.787, 0.6555], ["O", 0.1066, 0.4505, 0.7963], ["Sc", 0.6153, 0.1521, 0.9093], ["O", 0.2918, 0.8977, 0.7419], ["Sc", 0.5351, 0.0198, 0.8212], ["Sc", 0.1238, 0.9033, 0.6063], ["Sc", 0.8887, 0.3713, 0.555], ["O", 0.5122, 0.2491, 0.9457], ["Sc", 0.8581, 0.6579, 0.74], ["O", 0.5201, 0.7435, 0.5841], ["Sc", 0.3893, 0.5285, 0.8411], ["O", 0.1618, 0.5857, 0.9736], ["Sc", 0.8491, 0.1564, 0.8467], ["O", 0.5275, 0.2628, 0.6549], ["O", 0.2349, 0.2386, 0.8987], ["O", 0.7664, 0.7523, 0.5946], ["O", 0.3582, 0.7307, 0.6769], ["O", 0.7681, 0.234, 0.5995], ["O", 0.4986, 0.3168, 0.7376], ["O", 0.6284, 0.8669, 0.7977], ["O", 0.047, 0.0737, 0.6131], ["O", 0.8789, 0.6371, 0.6751], ["O", 0.9744, 0.2871, 0.9482], ["O", 0.8557, 0.8768, 0.9683], ["O", 0.0111, 0.5143, 0.8825], ["O", 0.5487, 0.5333, 0.5151], ["Sc", 0.5438, 0.1411, 0.718], ["Sc", 0.0626, 0.1572, 0.9115], ["O", 0.6074, 0.7511, 0.6676], ["O", 0.4803, 0.1331, 0.8683], ["O", 0.734, 0.39, 0.689], ["O", 0.131, 0.6238, 0.4865], ["O", 0.468, 0.7346, 0.7617], ["O", 0.2635, 0.4812, 0.8875], ["O", 0.4968, 0.531, 0.6993], ["O", 0.9031, 0.0532, 0.7954], ["O", 0.163, 0.6629, 0.7235], ["O", 0.9998, 0.7327, 0.9219], ["Sc", 0.8023, 0.9094, 0.8074], ["O", 0.3485, 0.359, 0.8252], ["O", 0.3172, 0.9823, 0.9328], ["O", 0.8933, 0.1696, 0.6824], ["Sc", 0.3517, 0.6125, 0.7323], ["Sc", 0.1376, 0.1633, 0.5635], ["O", 0.5502, 0.9583, 0.7067], ["Sc", 0.3224, 0.8122, 0.7974], ["O", 0.6186, 0.6175, 0.9774], ["Sc", 0.9362, 0.7018, 0.6182], ["O", 0.1325, 0.0147, 0.8746], ["Sc", 0.866, 0.0987, 0.6242], ["Sc", 0.0714, 0.127, 0.774], ["O", 0.9733, 0.2727, 0.7647], ["Sc", 0.8155, 0.2689, 0.7307], ["O", 0.2544, 0.7608, 0.5968], ["Sc", 0.6442, 0.6395, 0.5581], ["Sc", 0.0788, 0.8538, 0.8654], ["O", 0.5491, 0.5116, 0.8043], ["O", 0.3019, 0.5072, 0.6483], ["O", 0.0535, 0.3152, 0.5711], ["Sc", 0.3667, 0.8308, 0.9019], ["Sc", 0.3948, 0.866, 0.5669], ["Sc", 0.4035, 0.3843, 0.6844], ["Sc", 0.8312, 0.8599, 0.5452], ["Sc", 0.2971, 0.0874, 0.8694], ["O", 0.8194, 0.4666, 0.606], ["O", 0.2561, 0.1809, 0.5125], ["O", 0.4614, 0.6942, 0.8597], ["O", 0.2116, 0.1769, 0.813], ["Sc", 0.2511, 0.9975, 0.5054], ["O", 0.7159, 0.1241, 0.7366], ["Sc", 0.3814, 0.3499, 0.9149], ["Sc", 0.9232, 0.4359, 0.8016], ["O", 0.7466, 0.0015, 0.5715], ["O", 0.255, 0.235, 0.617], ["O", 0.7099, 0.0266, 0.8533], ["Sc", 0.1696, 0.4149, 0.6105], ["Sc", 0.6537, 0.8788, 0.6256], ["O", 0.7915, 0.9622, 0.6571], ["O", 0.9282, 0.484, 0.5115], ["Sc", 0.5925, 0.6913, 0.8143], ["O", 0.0402, 0.0052, 0.7247], ["O", 0.7832, 0.2675, 0.515], ["Sc", 0.3438, 0.259, 0.7731], ["O", 0.0861, 0.5868, 0.6025], ["Sc", 0.201, 0.6627, 0.6516], ["O", 0.5231, 0.2534, 0.5687], ["Sc", 0.8751, 0.6453, 0.8726], ["Sc", 0.6557, 0.4029, 0.8437], ["Sc", 0.6182, 0.4606, 0.7444], ["O", 0.0663, 0.4006, 0.6663], ["O", 0.4825, 0.9735, 0.6138], ["O", 0.4606, 0.1142, 0.7754], ["O", 0.9886, 0.8238, 0.5726], ["Sc", 0.1162, 0.6335, 0.7867], ["O", 0.9897, 0.274, 0.8576], ["Sc", 0.1932, 0.6423, 0.55], ["Sc", 0.6715, 0.1595, 0.5486], ["O", 0.5177, 0.4635, 0.8893], ["Sc", 0.1412, 0.6041, 0.9135], ["O", 0.371, 0.1117, 0.6805], ["O", 0.6919, 0.6359, 0.7543], ["O", 0.8061, 0.482, 0.8512], ["O", 0.2134, 0.9524, 0.6632], ["Sc", 0.8076, 0.9362, 0.9082], ["O", 0.6857, 0.0246, 0.9462], ["O", 0.2928, 0.6261, 0.7965], ["O", 0.7317, 0.2677, 0.8797], ["O", 0.7217, 0.7359, 0.5116], ["O", 0.7381, 0.3599, 0.7835], ["O", 0.698, 0.6912, 0.8715], ["O", 0.2883, 0.4226, 0.733], ["Sc", 0.6188, 0.808, 0.7301], ["O", 0.3986, 0.3753, 0.4858], ["O", 0.0721, 0.0411, 0.51], ["O", 0.8738, 0.8879, 0.4808], ["O", 0.2522, 0.997, 0.5695], ["O", 0.1813, 0.2142, 0.7274], ["Sc", 0.4277, 0.1536, 0.617], ["O", 0.4695, 0.7536, 0.9446], ["O", 0.3832, 0.9299, 0.8427], ["O", 0.1178, 0.1159, 0.9725], ["Sc", 0.1849, 0.1268, 0.6702], ["O", 0.1328, 0.8102, 0.8026], ["O", 0.8916, 0.8361, 0.8569], ["Sc", 0.3859, 0.9255, 0.6854], ["Sc", 0.5758, 0.6273, 0.9131], ["O", 0.2175, 0.7527, 0.8853], ["Sc", 0.4462, 0.4192, 0.5503], ["O", 0.8165, 0.8442, 0.7439], ["O", 0.7963, 0.5055, 0.9384], ["Sc", 0.6634, 0.3631, 0.6265], ["Sc", 0.174, 0.3496, 0.848], ["O", 0.4344, 0.9635, 0.5103], ["O", 0.2831, 0.4911, 0.56], ["Sc", 0.8959, 0.4661, 0.6674], ["Sc", 0.1066, 0.3819, 0.7303], ["O", 0.909, 0.0704, 0.8983], ["Sc", 0.1344, 0.8614, 0.7154], ["O", 0.9359, 0.6325, 0.802]]}, "structure_after_r2scan": {"lattice_angstrom": [[11.336, 0.0, 0.0], [0.0, 11.336, 0.0], [0.0, 0.0, 30.802]], "sites_fractional": [["Ga", 0.9849, 0.9892, 0.4634], ["Ga", 0.2816, 0.2707, 0.4653], ["Ga", 0.0119, 0.5217, 0.4651], ["Ga", 0.2303, 0.7322, 0.46], ["Ga", 0.5135, 0.0139, 0.4637], ["Ga", 0.7312, 0.2274, 0.4598], ["Ga", 0.4922, 0.4862, 0.461], ["Ga", 0.7675, 0.77, 0.4568], ["As", 0.1277, 0.3761, 0.421], ["As", 0.3778, 0.1271, 0.4156], ["As", 0.1256, 0.8788, 0.4155], ["As", 0.3767, 0.6251, 0.4167], ["As", 0.6291, 0.3756, 0.4154], ["As", 0.8776, 0.1255, 0.4157], ["As", 0.6214, 0.8776, 0.4153], ["As", 0.8794, 0.6272, 0.4148], ["Ga", 0.0044, 0.2537, 0.3706], ["Ga", 0.2525, 0.0027, 0.3687], ["Ga", 0.0005, 0.7511, 0.3679], ["Ga", 0.2487, 0.4981, 0.3705], ["Ga", 0.5024, 0.2519, 0.3684], ["Ga", 0.7503, 0.0008, 0.369], ["Ga", 0.4996, 0.7504, 0.369], ["Ga", 0.7531, 0.5019, 0.3687], ["As", 0.125, 0.125, 0.322], ["As", 0.375, 0.375, 0.322], ["As", 0.125, 0.625, 0.322], ["As", 0.375, 0.875, 0.322], ["As", 0.625, 0.125, 0.322], ["As", 0.875, 0.375, 0.322], ["As", 0.625, 0.625, 0.322], ["As", 0.875, 0.875, 0.322], ["Ga", 0.0, 0.0, 0.276], ["Ga", 0.25, 0.25, 0.276], ["Ga", 0.0, 0.5, 0.276], ["Ga", 0.25, 0.75, 0.276], ["Ga", 0.5, 0.0, 0.276], ["Ga", 0.75, 0.25, 0.276], ["Ga", 0.5, 0.5, 0.276], ["Ga", 0.75, 0.75, 0.276], ["As", 0.125, 0.375, 0.23], ["As", 0.375, 0.125, 0.23], ["As", 0.125, 0.875, 0.23], ["As", 0.375, 0.625, 0.23], ["As", 0.625, 0.375, 0.23], ["As", 0.875, 0.125, 0.23], ["As", 0.625, 0.875, 0.23], ["As", 0.875, 0.625, 0.23], ["Ga", 0.0, 0.25, 0.184], ["Ga", 0.25, 0.0, 0.184], ["Ga", 0.0, 0.75, 0.184], ["Ga", 0.25, 0.5, 0.184], ["Ga", 0.5, 0.25, 0.184], ["Ga", 0.75, 0.0, 0.184], ["Ga", 0.5, 0.75, 0.184], ["Ga", 0.75, 0.5, 0.184], ["As", 0.125, 0.125, 0.138], ["As", 0.375, 0.375, 0.138], ["As", 0.125, 0.625, 0.138], ["As", 0.375, 0.875, 0.138], ["As", 0.625, 0.125, 0.138], ["As", 0.875, 0.375, 0.138], ["As", 0.625, 0.625, 0.138], ["As", 0.875, 0.875, 0.138], ["Ga", 0.004, 0.9947, 0.0884], ["Ga", 0.2515, 0.2453, 0.0925], ["Ga", 0.9972, 0.5023, 0.0909], ["Ga", 0.2441, 0.7547, 0.0894], ["Ga", 0.4955, 0.0034, 0.0908], ["Ga", 0.748, 0.2511, 0.0906], ["Ga", 0.5055, 0.4979, 0.0924], ["Ga", 0.7512, 0.749, 0.0909], ["As", 0.1211, 0.3671, 0.0493], ["As", 0.3708, 0.1261, 0.0417], ["As", 0.1256, 0.8733, 0.0349], ["As", 0.375, 0.6223, 0.0501], ["As", 0.6316, 0.3822, 0.0417], ["As", 0.8692, 0.1205, 0.045], ["As", 0.6167, 0.8706, 0.0462], ["As", 0.8801, 0.6331, 0.0413], ["Ga", 0.0165, 0.2283, 0.0034], ["Ga", 0.2413, 0.0182, 0.9877], ["Ga", 0.9724, 0.7689, 0.986], ["Ga", 0.2511, 0.4924, 0.0082], ["Ga", 0.4702, 0.2865, 0.0025], ["Ga", 0.7511, 0.9821, 0.0018], ["Ga", 0.5089, 0.7254, 0.0026], ["Ga", 0.7413, 0.5301, 0.9945], ["Sc", 0.4803, 0.6408, 0.6442], ["O", 0.3539, 0.3916, 0.9781], ["O", 0.9055, 0.4592, 0.7324], ["Sc", 0.8344, 0.0095, 0.7171], ["O", 0.264, 0.7974, 0.5143], ["Sc", 0.8852, 0.3815, 0.9059], ["O", 0.6249, 0.1177, 0.4847], ["O", 0.5427, 0.5003, 0.6038], ["O", 0.0522, 0.783, 0.6545], ["O", 0.0887, 0.4455, 0.7959], ["Sc", 0.6064, 0.1474, 0.9095], ["O", 0.2737, 0.8918, 0.7426], ["Sc", 0.5233, 0.0161, 0.8217], ["Sc", 0.1153, 0.9, 0.6054], ["Sc", 0.8793, 0.3715, 0.554], ["O", 0.5043, 0.2463, 0.9459], ["Sc", 0.8392, 0.6564, 0.7371], ["O", 0.5159, 0.7442, 0.5855], ["Sc", 0.3743, 0.5224, 0.8412], ["O", 0.1589, 0.5856, 0.9761], ["Sc", 0.8414, 0.1505, 0.8477], ["O", 0.5112, 0.2596, 0.6564], ["O", 0.2245, 0.2339, 0.8989], ["O", 0.759, 0.75, 0.595], ["O", 0.3471, 0.7287, 0.6771], ["O", 0.7576, 0.2296, 0.6008], ["O", 0.4814, 0.3153, 0.7383], ["O", 0.6168, 0.8607, 0.8011], ["O", 0.038, 0.07, 0.6141], ["O", 0.8693, 0.63, 0.6736], ["O", 0.9652, 0.2834, 0.9504], ["O", 0.8515, 0.878, 0.9712], ["O", 0.001, 0.5109, 0.8841], ["O", 0.5429, 0.531, 0.5164], ["Sc", 0.5288, 0.1398, 0.7195], ["Sc", 0.0554, 0.1517, 0.9134], ["O", 0.5976, 0.7525, 0.6691], ["O", 0.4699, 0.1275, 0.8691], ["O", 0.7145, 0.3859, 0.6877], ["O", 0.1282, 0.6238, 0.4863], ["O", 0.453, 0.7324, 0.7634], ["O", 0.2505, 0.4761, 0.8885], ["O", 0.4799, 0.5301, 0.7003], ["O", 0.8944, 0.0398, 0.7993], ["O", 0.1504, 0.6616, 0.7234], ["O", 0.9876, 0.7234, 0.9272], ["Sc", 0.7923, 0.898, 0.8104], ["O", 0.3306, 0.3543, 0.8253], ["O", 0.3095, 0.9816, 0.9346], ["O", 0.88, 0.1667, 0.684], ["Sc", 0.3369, 0.6117, 0.7326], ["Sc", 0.127, 0.1587, 0.5626], ["O", 0.5316, 0.9568, 0.7117], ["Sc", 0.306, 0.8085, 0.7984], ["O", 0.6142, 0.6193, 0.9769], ["Sc", 0.9277, 0.6962, 0.617], ["O", 0.1242, 0.0078, 0.8769], ["Sc", 0.8559, 0.0959, 0.6253], ["Sc", 0.0559, 0.1196, 0.774], ["O", 0.9537, 0.2631, 0.7689], ["Sc", 0.8021, 0.2705, 0.7309], ["O", 0.246, 0.7579, 0.5972], ["Sc", 0.6388, 0.6358, 0.5588], ["Sc", 0.0638, 0.8478, 0.8681], ["O", 0.5336, 0.507, 0.8053], ["O", 0.2843, 0.5022, 0.6497], ["O", 0.0409, 0.3092, 0.5716], ["Sc", 0.3525, 0.8307, 0.9035], ["Sc", 0.3868, 0.8642, 0.5673], ["Sc", 0.388, 0.3825, 0.6846], ["Sc", 0.8245, 0.8569, 0.5449], ["Sc", 0.2841, 0.0851, 0.8672], ["O", 0.8022, 0.4659, 0.6037], ["O", 0.249, 0.1795, 0.5132], ["O", 0.444, 0.6889, 0.8612], ["O", 0.1961, 0.1706, 0.813], ["Sc", 0.2471, 0.9962, 0.5053], ["O", 0.702, 0.1244, 0.7392], ["Sc", 0.3704, 0.3438, 0.9155], ["Sc", 0.9051, 0.4394, 0.7997], ["O", 0.7393, 0.9981, 0.5721], ["O", 0.2439, 0.232, 0.6171], ["O", 0.7004, 0.0222, 0.8562], ["Sc", 0.1561, 0.4104, 0.6099], ["Sc", 0.6444, 0.8754, 0.6242], ["O", 0.776, 0.9617, 0.6584], ["O", 0.9273, 0.4856, 0.5122], ["Sc", 0.5777, 0.6856, 0.8157], ["O", 0.0198, 0.9953, 0.7262], ["O", 0.7761, 0.2655, 0.5158], ["Sc", 0.3257, 0.2565, 0.7726], ["O", 0.0759, 0.583, 0.6021], ["Sc", 0.1905, 0.6584, 0.6512], ["O", 0.5185, 0.2546, 0.5715], ["Sc", 0.8542, 0.6327, 0.8871], ["Sc", 0.646, 0.4013, 0.8443], ["Sc", 0.6013, 0.4575, 0.7447], ["O", 0.0512, 0.3949, 0.6653], ["O", 0.4737, 0.9719, 0.6155], ["O", 0.4454, 0.1143, 0.7772], ["O", 0.982, 0.8184, 0.5719], ["Sc", 0.1017, 0.6298, 0.7863], ["O", 0.9822, 0.2672, 0.8616], ["Sc", 0.1838, 0.6406, 0.55], ["Sc", 0.6643, 0.1561, 0.5493], ["O", 0.5034, 0.4574, 0.8898], ["Sc", 0.1318, 0.5997, 0.916], ["O", 0.3563, 0.1086, 0.6812], ["O", 0.6746, 0.6316, 0.7548], ["O", 0.7982, 0.4779, 0.8527], ["O", 0.2004, 0.9496, 0.6636], ["Sc", 0.7969, 0.9359, 0.9108], ["O", 0.679, 0.0266, 0.9492], ["O", 0.2789, 0.6207, 0.7969], ["O", 0.7237, 0.265, 0.8804], ["O", 0.717, 0.7323, 0.5121], ["O", 0.7218, 0.3613, 0.7842], ["O", 0.6785, 0.6765, 0.8737], ["O", 0.27, 0.4156, 0.733], ["Sc", 0.6036, 0.806, 0.7324], ["O", 0.3938, 0.3734, 0.4868], ["O", 0.0663, 0.0351, 0.5123], ["O", 0.8703, 0.8844, 0.4811], ["O", 0.2463, 0.9957, 0.5706], ["O", 0.1605, 0.2073, 0.727], ["Sc", 0.4154, 0.1496, 0.6175], ["O", 0.4534, 0.7515, 0.9467], ["O", 0.3712, 0.9258, 0.843], ["O", 0.1126, 0.1153, 0.975], ["Sc", 0.1719, 0.1249, 0.6687], ["O", 0.1189, 0.8017, 0.8069], ["O", 0.8749, 0.8249, 0.8622], ["Sc", 0.3715, 0.9227, 0.687], ["Sc", 0.5511, 0.6235, 0.9136], ["O", 0.203, 0.751, 0.8894], ["Sc", 0.4366, 0.4189, 0.5512], ["O", 0.7977, 0.8399, 0.745], ["O", 0.8028, 0.5149, 0.9389], ["Sc", 0.6449, 0.356, 0.6252], ["Sc", 0.1574, 0.3479, 0.8491], ["O", 0.4301, 0.9646, 0.512], ["O", 0.2734, 0.4894, 0.5611], ["Sc", 0.879, 0.4584, 0.6652], ["Sc", 0.0882, 0.3746, 0.7295], ["O", 0.9018, 0.0656, 0.8997], ["Sc", 0.1181, 0.8577, 0.7133], ["O", 0.923, 0.6253, 0.7937]]}, "definitions": "The barrier for holes is the channel's valence edge less the insulator's, and that for electrons is the insulator's conduction edge less the channel's. By our own rule, the glass's valence edge passes over one filled level for every 20 anions, which in oxides usually puts it 0.2 to 0.7 eV under the highest, and with nitrogen can put it further. Its conduction edge passes over up to as many empty levels that are spread over fewer than ten atoms.", "run_times": ["r²SCAN and HSE06 on the channel's crystal in our DFT code (8 atoms): 46 s on 16 vCPUs (Intel Xeon).", "melt, quench and vibrations of the glass with PET-MAD, 6 runs (105 atoms): 959 to 2,937 s each on 4 vCPUs (AMD EPYC, Intel Xeon).", "r²SCAN relaxation of the glass in our DFT code, 6 runs (105 atoms): 75 to 466 s each on 16 vCPUs (AMD EPYC, Intel Xeon).", "levels of the glass in our DFT code, once with HSE06 and twice with dielectric-dependent PBE0, 6 runs (105 atoms): 253 to 497 s each on 16 vCPUs (AMD EPYC).", "melt and quench of the insulator on the channel with PET-MAD, 10 runs (235 atoms): 1,271 to 2,011 s each on 16 vCPUs (AMD EPYC).", "r²SCAN relaxation of the stack in our DFT code, 10 runs (235 atoms): 211 to 607 s each on 16 vCPUs (AMD EPYC, Intel Xeon)."]}